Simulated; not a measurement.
{"material": "amorphous Al₆₁Ba₃₄Si₅ oxynitride with 49% N", "family": "amorphous high-κ oxides", "design": {"base": "Al", "second": "Ba", "second_percent": 34, "third": "Si", "third_percent": 5, "fourth": null, "fourth_percent": 0, "nitrogen": 49}, "nominal_atomic_percent": {"Al": 29.21, "Ba": 16.28, "N": 25.54, "O": 26.58, "Si": 2.39}, "method": "One cell of this glass, which learned potentials quenched from the melt and DFT then relaxed. One cell's values scatter about the glass's. Springs kept the hot anions from pairing. So fast a quench leaves more disorder than a real glass has, and the composition may really crystallise or unmix. VASP then calculated the cells in r²SCAN+rVV10 at one k-point, without spin. A cell counts as relaxed if no force is over 0.15 eV/Å. A learned potential proposes how the ions follow a strain or a field, and directions in which it slides are pinned. That can leave one cell's modulus a fifth too high. The moduli are Voigt's averages, an upper bound. Neighbours are counted within 1.32 times the cation's usual distance to its three nearest anions, and their means are over the cations. The mean bond length averages each kind of bond's median. The formation energy is from the elements' crystals and molecules, whose runs had their own cutoff and k-meshes, with no correction. The electrons' responses are plain r²SCAN's. The spectrum is of independent electrons on a finer mesh, with the empty bands raised by HSE06's shift. Tauc's line is fitted where α is 30,000 to 200,000 per cm, and no gap is given where it ends well below the cells' lowest transitions. The index is at 633 nm, from ε∞ in a finite field, with that spectrum's dispersion.", "check_against_measurements": {"summary": "Against measurements on dense films and bulk glasses of oxides and oxynitrides, this method's mean error, and its root-mean-square error in a change, were: density 1% low and 5% (45 cases); Young's modulus 18% low and 21% (29 cases); index 1% high and 3% (34 cases); dielectric constant κ 3% low and 37% (76 cases); Tauc gap 13% low and 23% (31 cases, and 1 with no value). Over amorphous materials of all sorts, they were 1% high and 2% for 50 bond lengths, and 1% high and 13% for 53 coordination numbers. No formation energy or thermal conductivity was compared.", "properties": {"density": {"bar": "met", "least_change_taken_as_resolved": "12%"}, "Young's modulus": {"bar": "missed, with an error in a change of 21% (23% among films), against a bar of 11% and 64% for predicting no change", "least_change_taken_as_resolved": "26%"}, "refractive index": {"bar": "missed, with an error in a change of 4.1% among films, against a bar of 3.5% and 19% for predicting no change", "least_change_taken_as_resolved": "7%"}, "dielectric constant κ": {"bar": "missed, with an error in a change of 37% (45% among films), against a bar of 15% and 90% for predicting no change", "least_change_taken_as_resolved": "57%"}, "Tauc gap": {"bar": "missed, with an error in a change of 23%, against a bar of 9% and 39% for predicting no change", "least_change_taken_as_resolved": "26%"}, "mean bond length": {"bar": "missed, with an error in a change of 2.7% among films, against a bar of 2% and 22% for predicting no change", "least_change_taken_as_resolved": "4%"}, "mean coordination number": {"bar": "missed, with an error in a change of 13% (15% among films), against a bar of 10% and 69% for predicting no change", "least_change_taken_as_resolved": "17%"}}}, "atoms_in_the_cell": {"Al": 29, "Ba": 16, "N": 25, "O": 26, "Si": 2}, "density_g_per_cm3": 4.068, "youngs_modulus_gpa": 81.692, "mean_coordination": 5.021, "mean_bond_length_angstrom": 2.332, "formation_energy_ev_per_atom": -2.185, "static_dielectric_constant": 12.562, "refractive_index": 1.935, "tauc_gap_ev": 3.563, "bulk_modulus_gpa": 70.231, "shear_modulus_gpa": 31.272, "electronic_dielectric_constant": 3.594, "hse06_gap_between_levels_at_gamma_ev": 3.042, "failures": [], "structure_from_the_learned_potential": {"cubic_cell_side_angstrom": 11.593, "positions_angstrom": {"Al": [[2.126, 1.761, 4.009], [8.253, 8.055, 2.179], [3.9, 2.334, 10.301], [5.326, 0.443, 8.37], [4.803, 0.883, 5.587], [4.89, 6.434, 6.513], [8.861, 11.215, 0.811], [0.303, 8.972, 7.996], [0.675, 7.363, 1.555], [10.673, 6.103, 3.68], [6.017, 1.733, 0.032], [9.875, 8.952, 0.499], [6.96, 5.288, 5.924], [7.384, 2.016, 4.751], [9.329, 4.432, 5.597], [8.232, 7.73, 4.741], [5.632, 6.78, 3.298], [10.374, 9.195, 3.13], [5.001, 9.79, 7.307], [2.663, 1.89, 1.519], [8.055, 1.901, 1.462], [2.835, 7.608, 7.428], [9.971, 9.591, 6.306], [7.144, 10.701, 6.29], [1.753, 7.879, 10.349], [0.483, 8.261, 5.425], [3.695, 7.944, 1.459], [11.006, 10.577, 9.662], [10.53, 6.296, 6.522]], "Ba": [[1.253, 10.73, 0.567], [2.934, 10.042, 4.034], [9.246, 5.042, 0.207], [5.341, 3.681, 2.545], [7.854, 7.763, 8.195], [8.335, 0.484, 9.482], [6.837, 3.451, 8.614], [10.377, 1.275, 6.293], [6.472, 10.659, 3.098], [11.107, 2.685, 2.62], [5.064, 10.337, 11.067], [1.939, 4.292, 7.941], [2.475, 5.566, 4.041], [4.836, 6.327, 9.913], [2.22, 4.781, 0.436], [1.927, 0.089, 7.531]], "N": [[11.56, 3.42, 9.651], [11.088, 9.656, 4.794], [10.693, 10.504, 7.784], [6.601, 10.626, 8.097], [10.575, 4.487, 7.053], [11.374, 8.91, 1.562], [5.306, 10.669, 5.646], [7.149, 3.165, 0.485], [8.642, 6.2, 5.867], [8.903, 9.85, 2.054], [8.231, 9.221, 5.914], [6.911, 7.984, 3.386], [4.159, 1.863, 0.515], [4.631, 8.044, 7.449], [9.687, 10.337, 10.922], [7.115, 0.337, 0.692], [0.149, 6.526, 5.135], [1.646, 8.803, 6.72], [9.544, 7.509, 3.4], [6.175, 5.621, 7.566], [4.591, 6.384, 1.866], [5.5, 1.416, 9.868], [2.554, 3.168, 2.841], [0.788, 9.306, 9.723], [5.533, 5.8, 4.833]], "O": [[7.749, 3.573, 5.665], [0.589, 1.957, 4.794], [8.695, 7.571, 0.498], [8.177, 2.135, 3.208], [4.319, 9.564, 1.863], [2.312, 6.881, 8.988], [3.852, 4.084, 9.996], [2.185, 7.76, 2.403], [1.231, 2.167, 0.288], [2.305, 1.918, 9.52], [2.069, 0.553, 2.582], [3.997, 10.808, 8.447], [3.089, 0.888, 5.192], [3.277, 8.22, 11.285], [5.014, 1.653, 7.148], [9.162, 4.907, 9.377], [10.004, 4.476, 4.002], [0.128, 0.602, 9.975], [3.129, 6.075, 6.514], [5.701, 1.771, 4.365], [0.094, 5.807, 2.235], [9.661, 1.201, 1.073], [7.92, 0.63, 5.711], [0.908, 6.837, 11.476], [10.586, 7.891, 7.313], [9.323, 2.47, 8.331]], "Si": [[0.787, 2.076, 10.257], [10.181, 3.841, 8.65]]}}, "structure_relaxed_by_dft": {"cubic_cell_side_angstrom": 11.578, "positions_angstrom": {"Al": [[2.126, 1.755, 4.013], [8.263, 8.001, 2.156], [3.892, 2.357, 10.283], [5.305, 0.468, 8.354], [4.806, 0.871, 5.572], [4.899, 6.443, 6.515], [8.83, 11.182, 0.804], [0.308, 8.975, 7.979], [0.66, 7.327, 1.54], [10.673, 6.061, 3.662], [6.004, 1.747, 0.039], [9.874, 8.934, 0.483], [6.954, 5.272, 5.92], [7.372, 2.007, 4.741], [9.321, 4.414, 5.584], [8.234, 7.703, 4.729], [5.627, 6.77, 3.288], [10.366, 9.164, 3.112], [4.983, 9.788, 7.319], [2.651, 1.892, 1.521], [8.047, 1.892, 1.455], [2.838, 7.625, 7.42], [9.955, 9.592, 6.279], [7.126, 10.669, 6.29], [1.716, 7.857, 10.334], [0.471, 8.239, 5.426], [3.672, 7.925, 1.473], [10.977, 10.575, 9.636], [10.531, 6.274, 6.497]], "Ba": [[1.246, 10.713, 0.569], [2.889, 10.019, 4.052], [9.393, 5.01, 0.192], [5.356, 3.667, 2.555], [7.888, 7.704, 8.195], [8.293, 0.505, 9.495], [6.83, 3.487, 8.665], [10.331, 1.281, 6.303], [6.464, 10.613, 3.099], [11.093, 2.639, 2.627], [4.921, 10.41, 11.07], [1.95, 4.333, 7.971], [2.486, 5.542, 4.058], [4.837, 6.382, 9.907], [2.298, 4.797, 0.49], [1.904, 0.149, 7.486]], "N": [[11.528, 3.444, 9.659], [11.077, 9.639, 4.77], [10.69, 10.498, 7.76], [6.578, 10.629, 8.094], [10.583, 4.472, 7.03], [11.382, 8.898, 1.549], [5.295, 10.64, 5.643], [7.159, 3.167, 0.471], [8.641, 6.174, 5.854], [8.897, 9.796, 2.017], [8.219, 9.198, 5.897], [6.92, 7.956, 3.361], [4.146, 1.878, 0.514], [4.635, 8.04, 7.469], [9.665, 10.323, 10.899], [7.091, 0.338, 0.699], [0.161, 6.504, 5.112], [1.651, 8.814, 6.697], [9.552, 7.474, 3.384], [6.184, 5.624, 7.553], [4.58, 6.361, 1.863], [5.485, 1.431, 9.86], [2.548, 3.162, 2.852], [0.76, 9.293, 9.715], [5.532, 5.8, 4.832]], "O": [[7.738, 3.559, 5.656], [0.596, 1.92, 4.829], [8.739, 7.515, 0.482], [8.169, 2.132, 3.201], [4.274, 9.545, 1.889], [2.305, 6.89, 8.97], [3.858, 4.11, 9.987], [2.168, 7.689, 2.409], [1.227, 2.18, 0.299], [2.294, 1.949, 9.505], [2.045, 0.554, 2.576], [3.965, 10.829, 8.43], [3.097, 0.87, 5.17], [3.225, 8.198, 11.295], [5.012, 1.665, 7.121], [9.165, 4.968, 9.34], [9.992, 4.448, 3.99], [0.129, 0.611, 9.96], [3.137, 6.092, 6.508], [5.695, 1.759, 4.346], [0.085, 5.76, 2.206], [9.642, 1.176, 1.077], [7.902, 0.612, 5.692], [0.872, 6.793, 11.444], [10.604, 7.883, 7.266], [9.292, 2.501, 8.329]], "Si": [[0.776, 2.093, 10.254], [10.171, 3.865, 8.627]]}}, "run_times": ["melt and quench on the learned potential PET-MAD-S 1.6 (with VASP's single points, to correct its pressure), 6 runs (98 to 103 atoms): 6,532 to 7,240 s each on 4 vCPUs (AMD EPYC).", "r²SCAN+rVV10 relaxation in VASP, 6 runs (98 to 103 atoms): 420 to 907 s each on 16 vCPUs (AMD EPYC, Intel Xeon).", "r²SCAN response to a field in VASP, 4 runs (98 to 103 atoms): 871 to 1,364 s each on 16 vCPUs (AMD EPYC, Intel Xeon).", "r²SCAN+rVV10 force constants in VASP, 4 runs (98 to 103 atoms): 489 to 737 s each on 16 vCPUs (AMD EPYC, Intel Xeon).", "r²SCAN+rVV10 elastic constants in VASP, 6 runs (98 to 103 atoms): 1,033 to 1,671 s each on 16 vCPUs (AMD EPYC).", "HSE06 levels in VASP, 4 runs (98 to 103 atoms): 181 to 297 s each on 16 vCPUs (AMD EPYC, Intel Xeon).", "r²SCAN optical spectrum in VASP, 4 runs (98 to 103 atoms): 629 to 1,316 s each on 16 vCPUs (AMD EPYC, Intel Xeon)."]}